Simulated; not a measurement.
{"formula": "LiBeP", "space_group": "P4/nmm", "property": "point defect", "of": {"defect": "interstitial Be"}, "method": {"name": "HSE06 supercell at one k-point, with the atoms held where r²SCAN left them after a search in PBEsol, and corrected for its size", "program": "VASP 6.6.1, with our DFT code for the band gap and the permittivities, and pydefect 0.10.1 for the correction"}, "notes": ["Charges from +2 to −2 were calculated, in a supercell of 60 atoms whose images lie 10.1 Å apart. There, at one mean-value k-point, away from Γ, VASP relaxed twelve defect structures with PBEsol, and then, with r²SCAN, the best at each charge that the defect held. A relaxation stops, often at its first step in the second functional, once it is predicted to gain under 4 meV more in the first or 8 meV in the second, and that gain is counted. One that runs out of steps may have up to 50 meV left. The size correction (after Kumagai and Oba) uses a static permittivity of 10.9 to 16.4 by axis.", "Each charge's spin was chosen at a k-point that splits degenerate levels, and in PBEsol unless another came close there, so a higher one may be the true one. Only its likeliest places were calculated, so a lower one may have been missed. Only the nearest neighbours are listed, so longer bonds may be left out.", "The remaining notes are on the crystal's structure and ground state.", "The gap in r²SCAN is typically 20 to 30% too narrow, by our tests."], "caution": "Some of these results are doubtful; see the notes after them.", "values": {"host_band_gap_eV": 1.77, "stable_charges": [2, -1], "further_charges_may_be_stable": true, "transition_levels": [{"charges": "+2/-1", "above_valence_band_eV": 1.36, "below_conduction_band_eV": 0.41}]}, "structure": {"origin_choice": 2, "cell": {"a": 3.608, "c": 6.003}, "sites": [["Li", "2c", 0.25, 0.25, 0.3535], ["Be", "2a", 0.75, 0.25, 0], ["P", "2c", 0.25, 0.25, 0.783]], "relaxed_in": "r²SCAN", "starting_structure": "a measured one from the Crystallography Open Database"}, "ground_state": {"method": "r²SCAN", "program": "our DFT code", "energy_above_hull_meV_per_atom": 0, "magnetic_order": "none"}, "notes_on_the_results": {"notes": ["VASP then ran HSE06 on five of the defect's structures and on the perfect cell, with the atoms held. Those are the states that were stable in r²SCAN or might become so, and the hybrid hasn't tested any other charge. The valence-band top is the perfect cell's highest level, moved by r²SCAN's step from its k-point to the true top, and the gap of 1.8 eV is HSE06's by our DFT code.", "As the Fermi level rises through the gap, the defect's charge goes from +2 to −1. (+2/−1) lies 1.36 eV above the valence-band top and 0.41 eV below the conduction-band bottom. It takes more than one electron at once (negative U), and there the charge +1 lies 0.08 eV higher and 0 lies 0.27 eV higher.", "Counting from the valence-band top, the study from r²SCAN's energies, in the same gap, has (+2/−1) at 1.38 eV.", "At a charge of +2, it has 4 P at 2.31 Å and 4 Li at 2.39 Å. At a charge of −1, with one unpaired electron and 42% of the atoms' spin on one Be, it has 2 P at 2.10 Å, 3 Be at 2.11 to 2.17 Å and 2 Li at 2.28 to 2.52 Å, and one Li atom has moved 1.1 Å away from it.", "At a charge of −1 the defect has more electrons than its kind usually holds. The extra electrons may be trapped on the host's atoms beside it, and no run shows whether they would be lower if trapped far away."], "on_the_method": {"known_error": "This sort of defect wasn't checked systematically, but donors' levels deeper than 0.1 eV were 0.3 eV from measured ones on average, and anion vacancies' 0.5 eV."}}, "run_times": {"this_property": ["Our DFT code, r²SCAN single point (6 atoms, 128 k-points): 7 s on 4 vCPUs (Intel Xeon Platinum 8259CL).", "Our DFT code, HSE06 single point with band energies (6 atoms, 128 k-points, bands at 3 k-points): 17 s on 16 vCPUs (AMD EPYC).", "Our DFT code, r²SCAN single point with band energies (6 atoms, 216 k-points, bands at 4 k-points): 5 s on 4 vCPUs (AMD EPYC).", "Our DFT code, r²SCAN DFPT Γ-point phonons, permittivity and Born charges with their ground state (6 atoms, 192 k-points, 600-point k-mesh for the density and further k-points of its own for the field's response): 35 s on 4 vCPUs (AMD EPYC).", "pydefect, finite-size charge corrections, 17 runs: 2 to 3 s each on 4 vCPUs, summing to 39 s.", "Its runs, timed or not, include those on the perfect crystal, and the semilocal search for the defect's structures."]}}